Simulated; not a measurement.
{"reaction": "[RuCp(CO)2]2 → 2 RuCp(CO)2", "what": "Splitting the dimer of dicarbonyl(cyclopentadienyl)ruthenium, in the gas", "ligands": {"Cp": "cyclopentadienyl", "CO": "carbonyl"}, "about": "Each species is calculated as one uncharged molecule in vacuum, in its lowest form found, whatever its form in a real solid, liquid or vapour. Molecules are chosen to fill series, and some have never been made.", "method": {"program": "The DFT code, in Gaussian basis sets, with all electrons and scalar relativity (X2C).", "structures": "Shapes, conformers and spins were searched with the learned potential OrbMol-v2. The lowest few of each spin were then relaxed in PBE0-D3(BJ), which also gave the harmonic vibrations. That used x2c-TZVPPall on C and H, and the energies' basis on other atoms.", "energies": "Single points on those structures, each with a search for lower electronic states, in x2c-TZVPPall (quadruple zeta from K on) with added diffuse functions, and with no counterpoise correction. Open shells are unrestricted, and so is a singlet where that lowers it. Each species has the spin that is lowest in ωB97M-V, which is the main method. ωB97M(2) is a double hybrid. Its second-order term can fail badly for a partly filled d shell, above all in the first row.", "CCSD(T)": "On restricted Hartree–Fock orbitals, in x2c-TZVPPall, plus MP2's change on going to x2c-QZVPPall with added diffuse functions. Hf to Hg instead have cc-pwCVTZ-PP and cc-pwCVQZ-PP, with core potentials. The valence is correlated, with any shells just under it, and the rest is frozen. It isn't extrapolated to a complete basis.", "thermal_terms": "An ideal gas at 1 bar, of rigid rotors with PBE0-D3(BJ)'s unscaled harmonic vibrations. The entropy of modes under about 100 cm⁻¹ is damped by Grimme's formula. Only one conformer counts, so entropies and free energies of floppy molecules are rough. All the methods share these terms, and the spin–orbit shift.", "charges_and_bond_orders": "Intrinsic charges and spin populations come from the DFT code's own form of intrinsic atomic orbitals, and bond orders are Wiberg–Mayer indices in similar orbitals.", "spin_orbit_coupling": "Its shift is that of self-consistent two-component PBE0, in a triple-zeta basis with spin–orbit core potentials on heavy atoms. A light degenerate radical has its first-order lowering instead, and a free F, Cl or Br atom has its hydride's shift plus that lowering (an atom's from the DFT code's built-in PBE atom)."}, "check_against_measurements": "This reaction counts as unchecked, as the check had too few cases like it. On 20 measured enthalpies of splitting dimers (halides of Li, Na, K, Al, Ga, In, Sn and Fe, and Al2Me6), ωB97M-V is off by a mean of 5 kJ/mol (3.1%), and passes the marks that were set beforehand.", "check_of_the_search": "Of 139 random reactions that were searched again, with 2.5 times the effort and other random starts, 0 of 263 species and 2 of 32 saddles came out over 4 kJ/mol lower. The largest fall in a barrier was 41 kJ/mol (13%). The reaction enthalpies moved by a mean of 0.1 kJ/mol (0.04%). That leaves out 1 whose repeat hadn't ended.", "doubts": ["Some of these results are doubtful; see the notes after them."], "products_less_reactants": {"enthalpy_at_298_K_kJ_per_mol": {"ωB97M-V": 179.8, "PBE0-D3(BJ)": 208.7, "r²SCAN-D4": 224.5, "ωB97M(2)": 243.3, "CCSD(T)": 231.9}, "agreement": "The 5 values agree on its sign. They span 64 kJ/mol, or 35% of ωB97M-V's.", "its_parts_kJ_per_mol": {"ωB97M-V electronic energy": 186.2, "spin–orbit shift": -0.5, "PBE0-D3(BJ) zero-point energy": -6.1, "heating to 298 K": 0.2}, "PBE0-D3(BJ)_entropy_at_298_K_J_per_mol_K": 214, "ωB97M-V_Gibbs_energy_at_1_bar_kJ_per_mol": {"298 K": 116, "500 K": 71, "700 K": 27}, "D3(BJ)_dispersion's_part_of_PBE0's_value_kJ_per_mol": 41.1}, "ceilings_on_the_rate": {"method": "A rough ceiling, as no path was searched: the equilibrium constant, times the rate at which the two products would rejoin if every collision of hard spheres 5 Å across did so, and at most kT/h. A barrier to rejoining, a change of spin or the need to line up makes the real rate lower, perhaps by powers of ten. It's the forward rate alone, in the high-pressure limit, so a small molecule at a reactor's pressure can be far slower, and a surface far faster. The rates aren't checked against measurements, and an error of 10 kJ/mol changes one 8-fold at 300 °C. The methods share their entropies, whose error can be tenfold too, and isn't in the spread.", "200 °C": {"log10_of_the_rate_per_s": {"ωB97M-V": 0.7, "PBE0-D3(BJ)": -2.4, "r²SCAN-D4": -4.2, "ωB97M(2)": -6.3, "CCSD(T)": -5.0}, "spread_across_methods_in_powers_of_ten": 7.0, "in_ωB97M-V": {"set_by": "the products' parting", "ΔH_kJ_per_mol": 178, "log10_of_the_prefactor_of_exp(−ΔH/RT)_per_s": 20.4}}, "300 °C": {"log10_of_the_rate_per_s": {"ωB97M-V": 4.2, "PBE0-D3(BJ)": 1.6, "r²SCAN-D4": 0.1, "ωB97M(2)": -1.6, "CCSD(T)": -0.5}, "spread_across_methods_in_powers_of_ten": 5.8, "in_ωB97M-V": {"set_by": "the products' parting", "ΔH_kJ_per_mol": 176, "log10_of_the_prefactor_of_exp(−ΔH/RT)_per_s": 20.3}}, "400 °C": {"log10_of_the_rate_per_s": {"ωB97M-V": 6.6, "PBE0-D3(BJ)": 4.4, "r²SCAN-D4": 3.2, "ωB97M(2)": 1.7, "CCSD(T)": 2.6}, "spread_across_methods_in_powers_of_ten": 4.9, "in_ωB97M-V": {"set_by": "the products' parting", "ΔH_kJ_per_mol": 175, "log10_of_the_prefactor_of_exp(−ΔH/RT)_per_s": 20.2}}}, "species": [{"species": "[RuCp(CO)2]2", "name": "dicarbonyl(cyclopentadienyl)ruthenium dimer", "formula": "C14H10O4Ru2", "spin": "singlet", "spins_tried": ["singlet", "triplet", "septet"], "starts_relaxed": {"by the learned potential": 78, "by DFT, until clearly higher": 9}, "in_PBE0-D3(BJ)": {"bonds_to_the_centre": [{"ligand": "Cp", "count": 2, "binds": "by 5 of its 5 possible donor atoms", "distances_Å": {"Ru–C": [2.218, 2.263, 2.264, 2.287, 2.289]}, "sum_of_those_bonds'_orders": 1.14, "ligand's_intrinsic_charge_e": -0.24}, {"ligand": "CO", "count": 2, "binds": "bridging", "distances_Å": {"Ru–C": [2.021, 2.023]}, "sum_of_those_bonds'_orders": 1.35, "ligand's_intrinsic_charge_e": -0.26}, {"ligand": "CO", "count": 2, "distances_Å": {"Ru–C": 1.85}, "bond_order": 1.12, "relaxed_force_constant_N_per_m": 346, "ligand's_intrinsic_charge_e": -0.1}], "angles_degrees": {"C–Ru–C": [91, 95], "C–Ru–Cp": [120, 131]}, "distance_between_the_centres_Å": 2.721, "bond_order_between_the_centres": 0.26, "centre's_charge_e": {"intrinsic": 0.6, "Bader": 0.71}, "dipole_moment_D": 0.01, "highest_filled_level_eV": -5.56, "orbital_gap_eV": 4.24, "zero_point_energy_kJ_per_mol": 539.2, "entropy_at_298_K_J_per_mol_K": 596, "strongest_harmonic_infrared_bands_[cm⁻¹,km/mol]": [[546, 131], [692, 656], [828, 198], [1886, 1168], [2063, 1537]], "atoms_Å": "Ru 0.000 0.000 0.000; C -1.393 0.059 -1.725; C -0.916 -1.278 -1.630; C -1.358 -1.798 -0.388; C -2.128 -0.801 0.266; C -2.165 0.347 -0.562; H -1.231 0.728 -2.555; H -0.306 -1.791 -2.355; H -1.143 -2.782 0.000; H -2.592 -0.898 1.235; H -2.668 1.275 -0.344; C -0.075 0.792 1.860; O -0.716 1.585 2.436; C 1.154 1.339 -0.546; O 1.867 2.169 -0.890; Ru 1.486 -0.434 2.238; C 2.863 -0.473 3.976; C 2.401 0.865 3.854; C 2.857 1.359 2.605; C 3.623 0.343 1.977; C 3.641 -0.791 2.824; H 2.687 -1.126 4.817; H 1.790 1.397 4.565; H 2.655 2.337 2.199; H 4.095 0.418 1.010; H 4.138 -1.727 2.627; C 1.561 -1.226 0.378; O 2.201 -2.020 -0.198; C 0.332 -1.773 2.783; O -0.381 -2.603 3.127"}}, {"species": "RuCp(CO)2", "name": "dicarbonyl(cyclopentadienyl)ruthenium", "formula": "C7H5O2Ru", "spin": "doublet", "⟨S²⟩_in_ωB97M-V": 0.754, "spins_tried": ["doublet", "quartet"], "starts_relaxed": {"by the learned potential": 30, "by DFT, until clearly higher": 2}, "in_PBE0-D3(BJ)": {"bonds_to_the_centre": [{"ligand": "Cp", "count": 1, "binds": "by 5 of its 5 possible donor atoms", "distances_Å": {"Ru–C": [2.25, 2.25, 2.255, 2.255, 2.285]}, "sum_of_those_bonds'_orders": 1.26, "ligand's_intrinsic_charge_e": -0.31}, {"ligand": "CO", "count": 2, "distances_Å": {"Ru–C": 1.868}, "bond_order": 1.11, "relaxed_force_constant_N_per_m": 325, "ligand's_intrinsic_charge_e": -0.11}], "angles_degrees": {"C–Ru–C": [91], "C–Ru–Cp": [130]}, "centre's_charge_e": {"intrinsic": 0.53, "Bader": 0.66}, "centre's_intrinsic_spin_population": 0.71, "dipole_moment_D": 3.28, "highest_filled_level_eV": -5.73, "orbital_gap_eV": 3.01, "zero_point_energy_kJ_per_mol": 266.5, "entropy_at_298_K_J_per_mol_K": 405, "strongest_harmonic_infrared_bands_[cm⁻¹,km/mol]": [[534, 51], [561, 33], [821, 57], [2054, 1095], [2112, 932]], "atoms_Å": "Ru 0.000 0.000 0.000; C 1.070 -0.689 1.898; C -0.329 -0.823 2.074; C -0.803 -1.778 1.120; C 0.298 -2.203 0.345; C 1.460 -1.513 0.815; H 1.719 -0.037 2.462; H -0.925 -0.329 2.824; H -1.821 -2.116 1.014; H 0.270 -2.922 -0.457; H 2.464 -1.635 0.439; C 0.510 0.172 -1.789; O 0.810 0.211 -2.893; C -1.561 0.971 -0.332; O -2.553 1.508 -0.528"}}], "notes_on_the_results": {"doubts": ["ωB97M-V's reaction energy is 52 kJ/mol below CCSD(T)'s 238 (both electronic), so the main value is unsure."], "remarks": ["The dimer is bridged by 2 CO."]}, "run_times": ["search over shapes, conformers and spins, with the learned potential OrbMol-v2, 2 runs (15 to 30 atoms): 110 to 882 s each on 4 vCPUs (AMD EPYC).", "PBE0-D3(BJ) relaxations and vibrations, in the DFT code (30 atoms): 317 s on one H200.", "single points in four functionals, with PBE0's charges and bond orders, in the DFT code (30 atoms): 349 s on 16 vCPUs (AMD EPYC).", "PBE0-D3(BJ) relaxations and vibrations, in the DFT code (15 atoms): 591 s on 8 vCPUs (AMD EPYC).", "single points in four functionals, with PBE0's charges and bond orders, in the DFT code (15 atoms): 165 s on 8 vCPUs (AMD EPYC).", "PBE0 single points without and with spin–orbit coupling, in the DFT code (30 atoms): 24 s on 16 vCPUs (AMD EPYC).", "CCSD(T) in a triple-zeta basis, and MP2 in a quadruple-zeta one, in the DFT code, 2 runs (15 to 30 atoms): 57 to 250 s each on one H200.", "PBE0 single points without and with spin–orbit coupling, in the DFT code (15 atoms): 89 s on 8 vCPUs (AMD EPYC)."]}